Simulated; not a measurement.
{"formula": "FrCuCm2S4", "space_group": "Cmcm", "property": "electric field gradients and quadrupole couplings", "method": {"name": "r²SCAN+rVV10", "program": "dft", "known_error": "In our tests on 74 crystals, none a known magnet or with a U, 83 quadrupole couplings lay typically 10% from the measured ones, but small ones can be far off, and in four salts with nearly degenerate d orbitals Fe's Mössbauer splittings were mostly 1.6 to 3 times too large."}, "notes": ["The gradients are for atoms at rest. Vzz is the tensor's principal value of largest size. A coupling is the size of eQVzz/h, for the isotope's tabulated quadrupole moment Q (Stone, IAEA, INDC(NDS)-0833, 2021). A site's number counts its element's sites in the structure's order.", "Spin–orbit coupling is left out, which can move the gradients at and beside Cm. In our tests it moved some heavy elements' by next to nothing, and Bi's in Bi₂Se₃ by over half.", "We haven't compared a gradient at Fr with measurement, so the known error doesn't cover it.", "The gradients are those of the magnetic state, whose order, uneven filling of the orbitals or slight distortion can give a site a gradient or an asymmetry that the structure's symmetry forbids. Where it makes a site's atoms differ, the largest is given. An NQR line leaves out the hyperfine field of that order, which would split it.", "The remaining notes are on the crystal's structure and ground state.", "Nearly all the compounds of Cm and Fr from which the hull is built are copies of like elements' compounds, so a missing competing phase is likelier than usual.", "The gap in r²SCAN+rVV10 is typically 20 to 30% too narrow, by our tests.", "r²SCAN+rVV10 can choose the wrong magnetic order, or give one to a crystal that really has none."], "caution": "Some of these results are doubtful; see the notes after them.", "values": {"sites": {"Fr": {"Vzz_1e21_V_per_m2": -13.9, "asymmetry": 0.94}, "Cu": {"Vzz_1e21_V_per_m2": -2.92, "asymmetry": 0.22, "Vzz_axis": "along a", "isotope": "63Cu", "quadrupole_coupling_size_MHz": 15.5, "highest_NQR_line_MHz": 7.83}, "Cm": {"Vzz_1e21_V_per_m2": null}, "S1": {"Vzz_1e21_V_per_m2": -1.85, "asymmetry": 0.73, "isotope": "33S", "quadrupole_coupling_size_MHz": 3.11, "highest_NQR_line_MHz": 1.69}, "S2": {"Vzz_1e21_V_per_m2": 5.33, "asymmetry": 0.07, "isotope": "33S", "quadrupole_coupling_size_MHz": 8.95, "highest_NQR_line_MHz": 4.48}, "S3": {"Vzz_1e21_V_per_m2": 3.46, "asymmetry": 0.38, "isotope": "33S", "quadrupole_coupling_size_MHz": 5.81, "highest_NQR_line_MHz": 2.97}}}, "structure": {"cell": {"a": 4.054, "b": 14.336, "c": 13.963}, "sites": [["Fr", "4c", 0, 0.1031, 0.25], ["Cu", "4c", 0, 0.8295, 0.25], ["Cm", "8f", 0, 0.3661, 0.0595], ["S", "4a", 0, 0, 0], ["S", "4c", 0, 0.4124, 0.25], ["S", "8f", 0, 0.2555, 0.6072]], "relaxed_in": "r²SCAN+rVV10", "starting_structure": "a guess, made by putting other elements into another crystal's structure, with its cell estimated from like compounds, by learned potentials and a fit to DFT's volumes"}, "ground_state": {"method": "r²SCAN+rVV10", "program": "dft", "energy_above_hull_meV_per_atom": 0, "magnetic_order": "antiferromagnetic"}, "notes_on_the_results": {"notes": ["In 10²¹ V/m², Vzz comes out as +4.82 (asymmetry 0.56) at Cm. That isn't given as a value, since the f shell may be partly filled, and this calculation can't be relied on for which of its orbitals are filled.", "By Löwdin's projections, Cu's d orbitals hold 9.77 electrons, and dxy + dx²−y² − (dxz + dyz)/2 − dz² is −0.02, with z along the axis of Vzz. These counts move charge from anions to cations, so they compare only between sites with like neighbours, and to about 0.03 electron. A positive imbalance makes Vzz more positive, but uneven p orbitals, which aren't counted, often outweigh it.", "Where the asymmetry is near 1, Vzz's sign and axis say little."]}, "run_times": {"this_property": ["r²SCAN+rVV10 single point with electric field gradients (16 atoms, 96 k-points, spin-polarised): 1.8 min on 16 vCPUs (Intel Xeon).", "r²SCAN+rVV10 single point (16 atoms, 96 k-points, spin-polarised): 2.7 min on 16 vCPUs (Intel Xeon).", "Together these used 72 vCPU-minutes."]}}